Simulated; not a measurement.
{"series": "Cu(111) | 3 atomic planes of Co(0001) | another conductor", "what_changes": "that conductor, and with it the match of the lattices", "about": "These values are gathered from the members' own records, and the series may have further members that aren't given here. A pair of members is compared in the methods that have both. The methods disagree on it if two put it in opposite orders, each by more than any stated margin, and it's otherwise too close to tell if one is within that margin. Signs are counted likewise. A percentage is null where the mean size is within the margin. Agreement between methods doesn't show that they're right.", "quantities": [{"quantity": "the specific resistance at 300 K, in fΩ m²", "methods_and_checks": ["Landauer transmission at zero bias between perfect leads, by plane-wave DFT, with every method on one structure. The value is 1/G − (1/G₁ + 1/G₂)/2, where G₁ and G₂ are the ballistic conductances of the two leads alone. This method missed its lab check. On sharp joins of 27 pairs of elemental metals, the main method differed from the resistances measured in cold, mostly sputtered multilayers by a factor of 1.8 on average, with 16 too high, and several off by over threefold. A magnet counted by a quarter of the sum of its two spins' resistances. Without the 4 pairs that mix most in those samples the mean factor was 1.6. Where two pairs' measurements differ by over 75%, it ordered them rightly 83% of the time. Through a layer of h-BN it was many orders of magnitude under the one measurement, whose transferred sheet may not have been in clean contact. We found no usable measurement for a conducting liner, a residue or a compound's join."], "members": [{"member": "Mo(110)"}, {"member": "Ru(0001)"}]}, {"quantity": "the work of adhesion (the least, where several interfaces were parted), in J/m²", "methods_and_checks": ["Plane-wave DFT, at 0 K, with the other methods as single points. Works of adhesion missed our lab check, on 12 similar pairs, nearly all with Cu. Clean cells at 0 K differed from the measurements, most of which were made hot, by 99% of their size on average (10 too high)."], "members": [{"member": "Mo(110)"}, {"member": "Ru(0001)"}]}]}